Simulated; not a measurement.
{"formula": "MnSn2", "space_group": "I4/mcm", "property": "relaxed structure and ground state", "method": {"name": "LDA", "program": "dft", "in_general": "The crystal is relaxed with density functional theory in a plane-wave PAW code, using LDA, the local density approximation, with spin. DFT starts from a learned potential's guess (PET-MAD or PET-OMat) where that lies near the starting structure, and from the starting structure too where the guess goes far. A few collinear magnetic orders are tried wherever a moment survives, and the relaxation keeps the starting symmetry unless such an order lowers it. All this is at 0 K, for perfectly ordered crystals, without zero-point energy, spin–orbit coupling, a Hubbard U or long-range dispersion forces.", "caveats": ["Its PAW files were made for PBE, and in tests two programs' LDA formation energies typically differed by 0.01 eV per atom, and by 0.02 in oxides."]}, "structure": {"cell": {"a": 6.409, "c": 5.274}, "sites": [["Mn", "4a", 0, 0, 0.25], ["Sn", "8h", 0.1644, 0.6644, 0]], "relaxed_in": "LDA", "starting_structure": "a measured one from the Crystallography Open Database", "before_relaxation": {"space_group": "I4/mcm", "cell": {"a": 6.644, "c": 5.421}, "sites": [["Mn", "4a", 0, 0, 0.25], ["Sn", "8h", 0.1614, 0.6614, 0]]}}, "values": {"volume_Å3_per_atom": 18.05, "density_g_per_cm3": 8.96, "formation_energy_eV_per_atom": 0.043, "band_gap_eV": 0.0, "magnetic_order": "ferromagnetic", "net_spin_moment_μB_per_formula_unit": 1.83, "largest_atomic_spin_moment_μB": 1.94}, "measured": ["Measured at 157 K: a = 6.644 Å and c = 5.421 Å (Dong and DiSalvo, Acta Crystallographica E, 2005; COD 2207460). The relaxed volume is 9.5% smaller. In the measured cell, the relaxed fractional coordinates put every atom within 0.03 Å of its measured place."], "notes_on_the_results": {"notes": ["Relaxed MnSn₂: space group I4/mcm, 6 atoms in the primitive cell, 18.05 Å³ per atom, 8.96 g/cm³", "Neighbours: Mn has 2 Mn at 2.64 Å and 8 Sn at 2.73 Å. Sn has 4 Mn at 2.73 Å and 11 Sn at 2.98 to 3.39 Å.", "Formation energy: 0.043 eV per atom, from α-Mn (space group I-43m) and white Sn (space group I4_1/amd; LDA puts this form 18 meV per atom lower than grey Sn).", "Magnetism: ferromagnetic, with a net moment of 1.83 μB per formula unit (μ₀M = 0.394 T). The moments within atomic spheres, whose radii are about 0.4 of each atom's shortest bond and so grow with it, are Mn 1.94, Sn −0.05 μB.", "This is the lowest state found from 16 collinear starts. On the structure relaxed from parallel spins, rougher runs with fewer k-points give the states these energies in meV per Mn, by the share of Mn–Mn pairs that are opposed: parallel, 0; none at 2.64 Å and 1/4 at 4.53 Å, +3.5; none at 2.64 Å and half at 4.53 Å, +23; half at 2.64 Å and all at 4.53 Å, +54; all at 2.64 Å and all at 4.53 Å, +151. With each relaxed and with the full k-points, the best other state lies 4.1 meV per Mn higher. The best other state turns over less often than the simplest orders do, as with two layers up and two down, or unevenly, as with one spin in four. The lowest of those simplest orders lies at +22 meV per Mn with the full k-points. The list leaves out further states, from +73 up.", "Band gap (LDA): none, so it is a metal. The density of states at the Fermi level, averaged over about 0.1 eV, is 0.59 per eV per atom. Its spin polarisation is 29%, in favour of the minority spin."]}, "run_times": {"this_calculation": ["LDA single point, 18 runs: from 3 s (6 atoms, 7×7×7 k-mesh, light settings) to 16 s (12 atoms, 144 k-points, spin-polarised, light settings) on 4 vCPUs (AMD EPYC), summing to 2.5 min.", "LDA single point, 5 runs (spin-polarised): from 5 s (12 atoms, 180 k-points, light settings) to 31 s (24 atoms, 192 k-points) on 16 vCPUs, summing to 69 s.", "LDA relaxation, 2 runs (6 atoms, 7×7×7 k-mesh, 5 steps): 11 s (spin-polarised) and 14 s on 4 vCPUs (AMD EPYC).", "LDA relaxation, 5 runs (spin-polarised): from 8 s (12 atoms, 384 k-points, 4 steps) to 30 s (24 atoms, 96 k-points, 5 steps) on 16 vCPUs, summing to 81 s.", "LDA single point (6 atoms, 7×7×7 k-mesh, spin-polarised, light settings): 9 s on 4 vCPUs (AMD EPYC).", "LDA single point with band energies (6 atoms, 768 k-points, bands at 216 k-points, spin-polarised): 35 s on 4 vCPUs (AMD EPYC).", "Together these used 55 vCPU-minutes."]}}